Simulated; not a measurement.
{"formula": "Ti2PtSi2", "space_group": "P4/mbm", "property": "band gap", "method": {"name": "HSE06, without phonons or spin–orbit coupling", "program": "dft", "known_error": "In our tests HSE06 closed several narrow gaps, of up to 0.3 eV, and an optical one of 0.75 eV. A zero can also be false where the real crystal has a lower symmetry."}, "structure": {"cell": {"a": 6.196, "c": 3.827}, "sites": [["Ti", "4g", 0.1675, 0.6675, 0], ["Pt", "2b", 0, 0, 0.5], ["Si", "4h", 0.3679, 0.8679, 0.5]], "relaxed_in": "r²SCAN", "starting_structure": "a calculated one from the Alexandria database"}, "values": {"band_gap_eV": 0.0, "band_gap_with_spin_orbit_eV": null}, "ground_state": {"method": "r²SCAN", "program": "dft", "energy_above_hull_meV_per_atom": 21, "band_gap_eV": 0.0, "band_gap_with_spin_orbit_eV": 0.0, "magnetic_order": "none"}, "notes_on_the_results": {"notes": ["HSE06 with spin–orbit coupling wasn't run, since so plain a metal would have no gap with it either."]}, "run_times": {"this_property": ["HSE06 single point with band energies (10 atoms, 108 k-points, bands at 11 k-points): 22 s on 16 vCPUs (AMD EPYC)."]}}